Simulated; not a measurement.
{"formula": "Sr2SeF2", "space_group": "I4/mmm", "property": "effective masses", "method": {"name": "r²SCAN without spin–orbit coupling or phonons, as the bare bands' conductivity masses, averaged over each edge's carriers at 300 K", "program": "The DFT code and BoltzTraP2 26.3.1", "known_error": "In our tests against HSE06 with spin–orbit coupling, r²SCAN's mean masses were 8% off for the electrons of 12 semiconductors and 13% off for the holes of nine, which were mostly too light."}, "notes": ["A carrier's mass is the harmonic mean over directions.", "The distance to the next band is the least at one k-point, among the states within 0.1 eV of the edge.", "Values are capped at 50 mₑ. A heavier mass is only rough, and the interpolation's noise can make it far too light.", "Coordinates of k are in the reciprocal axes of the conventional cell.", "The remaining notes are on the crystal's structure and ground state.", "The gap in r²SCAN is typically 20 to 30% too narrow, by our tests."], "values": {"electron_mass_mₑ": 0.68, "electron_masses_by_direction_mₑ": {"in the ab plane": 0.61, "along c": 0.89}, "electron_density_of_states_mass_mₑ": 0.66, "effective_density_of_conduction_states_at_300_K_per_cm3": 1.3e+19, "conduction_bottom_at": "zone-boundary point k = (0, 0, 1)", "distance_to_the_next_conduction_band_eV": 0.47, "hole_mass_mₑ": 0.92, "hole_masses_by_direction_mₑ": {"in the ab plane": 0.61, "along c": "over 50"}, "hole_density_of_states_mass_mₑ": 7.7, "effective_density_of_valence_states_at_300_K_per_cm3": 5.4e+20, "valence_top_at": "zone-boundary point k = (0.5, 0, 0.5)", "distance_to_the_next_valence_band_eV": 0.08}, "structure": {"cell": {"a": 3.986, "c": 12.967}, "sites": [["Sr", "4e", 0, 0, 0.3611], ["Se", "2a", 0, 0, 0], ["F", "4d", 0, 0.5, 0.25]], "relaxed_in": "r²SCAN", "starting_structure": "a calculated one from the Alexandria database"}, "ground_state": {"method": "r²SCAN", "program": "dft", "energy_above_hull_meV_per_atom": 49, "magnetic_order": "none"}, "notes_on_the_results": {"notes": ["Holes, whose edge lies at the zone-boundary point k = (0.5, 0, 0.5): 0.61 mₑ in the ab plane and 99 along c, with a harmonic mean of 0.92. Their density-of-states mass, with all bands and valleys, is 7.73 mₑ. At the edge's own wavevector, the next band lies 0.93 eV lower. Among the states within 0.1 eV of the edge, that vertical distance falls to about 0.08 eV."]}, "run_times": {"this_property": ["r²SCAN single point with band energies, 7 runs (5 atoms, 100 k-points): from 5 s (bands at 1 k-point) to 12 s (bands at 320 k-points) on 4 vCPUs (AMD EPYC), summing to 63 s.", "BoltzTraP2, band interpolation and Boltzmann transport (5 atoms, 4 bands, 698 irreducible k-points): 40 s on 4 vCPUs (AMD EPYC).", "Together these used 6.9 vCPU-minutes."]}}